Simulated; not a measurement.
{"formula": "Au3Ga2Sn", "space_group": "Pmma", "property": "plasma frequency and Fermi velocity", "method": {"name": "r²SCAN", "program": "The DFT code and BoltzTraP2 26.3.1", "known_error": "In our tests on 28 metals, its plasma frequencies missed the measured ones by 13% in the median and were mostly too high, most of all in the magnets Fe and FeSn, at 1.7 and 2.6 times the measured."}, "notes": ["BoltzTraP2 interpolated the bands from 980 irreducible k-points. The sums over the Fermi surface are at 300 K, without spin–orbit coupling. The plasma frequency is Drude's, unscreened. All electrons are taken to have one mean free path λ, which isn't calculated. Correlations that make electrons heavier are left out."], "values": {"plasma_frequency_eV": 5.82, "rms_fermi_velocity_1e5_m_per_s": 8.96, "resistivity_times_mean_free_path_1e-16_ohm_m2": 13.8, "lowest_plasma_frequency_eV": 4.46, "highest_plasma_frequency_eV": 6.97, "resistivity_times_mean_free_path_along_best_axis_1e-16_ohm_m2": 10.2, "resistivity_times_mean_free_path_along_worst_axis_1e-16_ohm_m2": 22.6}, "structure": {"cell": {"a": 5.606, "b": 4.236, "c": 10.34}, "sites": [["Au", "2a", 0, 0, 0], ["Au", "4j", 0.002, 0.5, 0.2962], ["Ga", "2e", 0.25, 0, 0.2264], ["Ga", "2f", 0.25, 0.5, 0.9229], ["Sn", "2e", 0.25, 0, 0.5749]], "relaxed_in": "r²SCAN", "starting_structure": "a calculated one from the Alexandria database"}, "ground_state": {"method": "r²SCAN", "program": "dft", "energy_above_hull_meV_per_atom": 77, "magnetic_order": "none"}, "notes_on_the_results": {"notes": ["The plasma frequency is 6.97 eV along b, 5.75 along a and 4.46 along c, with a root mean square of 5.82. On their own k-mesh, these sums have 0.33 states per eV and atom at the Fermi level.", "The resistivity times λ is 10.2 × 10⁻¹⁶ Ω m² along b, 13.4 along a and 22.6 along c, with a harmonic mean of 13.8."]}, "run_times": {"this_property": ["r²SCAN single point with band energies, 7 runs (12 atoms, 192 k-points): from 22 s (bands at 64 k-points) to 2.2 min (bands at 980 k-points) on 16 vCPUs, summing to 6.0 min.", "BoltzTraP2, band interpolation and Boltzmann transport, 4 runs (12 atoms, 9 bands): from 8 s (64 irreducible k-points) to 13 s (980 irreducible k-points) on 4 vCPUs (AMD EPYC), summing to 40 s.", "Together these used 99 vCPU-minutes."]}}